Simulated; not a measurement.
{"material": "amorphous Hf₄₆Ti₃₀La₂₄ oxide", "family": "amorphous high-κ oxides", "design": {"base": "Hf", "second": "Ti", "second_percent": 30, "third": "La", "third_percent": 24, "fourth": null, "fourth_percent": 0, "nitrogen": 0}, "nominal_atomic_percent": {"Hf": 15.97, "La": 8.33, "O": 65.28, "Ti": 10.42}, "method": "One cell of this glass, which learned potentials quenched from the melt and DFT then relaxed. One cell's values scatter about the glass's. Springs kept the hot anions from pairing. So fast a quench leaves more disorder than a real glass has, and the composition may really crystallise or unmix. VASP then calculated the cells in r²SCAN+rVV10 at one k-point, without spin. A cell counts as relaxed if no force is over 0.15 eV/Å. A learned potential proposes how the ions follow a strain or a field, and directions in which it slides are pinned. That can leave one cell's modulus a fifth too high. The moduli are Voigt's averages, an upper bound. Neighbours are counted within 1.32 times the cation's usual distance to its three nearest anions, and their means are over the cations. The mean bond length averages each kind of bond's median. The formation energy is from the elements' crystals and molecules, whose runs had their own cutoff and k-meshes, with no correction. The electrons' responses are plain r²SCAN's. The spectrum is of independent electrons on a finer mesh, with the empty bands raised by HSE06's shift. Tauc's line is fitted where α is 30,000 to 200,000 per cm, and no gap is given where it ends well below the cells' lowest transitions. The index is at 633 nm, from ε∞ in a finite field, with that spectrum's dispersion.", "check_against_measurements": {"summary": "Against measurements on dense films and bulk glasses of oxides and oxynitrides, this method's mean error, and its root-mean-square error in a change, were: density 1% low and 5% (45 cases); Young's modulus 18% low and 21% (29 cases); index 1% high and 3% (34 cases); dielectric constant κ 3% low and 37% (76 cases); Tauc gap 13% low and 23% (31 cases, and 1 with no value). Over amorphous materials of all sorts, they were 1% high and 2% for 50 bond lengths, and 1% high and 13% for 53 coordination numbers. No formation energy or thermal conductivity was compared.", "properties": {"density": {"bar": "met", "least_change_taken_as_resolved": "12%"}, "Young's modulus": {"bar": "missed, with an error in a change of 21% (23% among films), against a bar of 11% and 64% for predicting no change", "least_change_taken_as_resolved": "26%"}, "refractive index": {"bar": "missed, with an error in a change of 4.1% among films, against a bar of 3.5% and 19% for predicting no change", "least_change_taken_as_resolved": "7%"}, "dielectric constant κ": {"bar": "missed, with an error in a change of 37% (45% among films), against a bar of 15% and 90% for predicting no change", "least_change_taken_as_resolved": "57%"}, "Tauc gap": {"bar": "missed, with an error in a change of 23%, against a bar of 9% and 39% for predicting no change", "least_change_taken_as_resolved": "26%"}, "mean bond length": {"bar": "missed, with an error in a change of 2.7% among films, against a bar of 2% and 22% for predicting no change", "least_change_taken_as_resolved": "4%"}, "mean coordination number": {"bar": "missed, with an error in a change of 13% (15% among films), against a bar of 10% and 69% for predicting no change", "least_change_taken_as_resolved": "17%"}}}, "atoms_in_the_cell": {"Hf": 16, "La": 8, "O": 64, "Ti": 10}, "density_g_per_cm3": 7.174, "youngs_modulus_gpa": 110.207, "mean_coordination": 6.441, "mean_bond_length_angstrom": 2.19, "formation_energy_ev_per_atom": -3.643, "static_dielectric_constant": 23.475, "refractive_index": 2.151, "tauc_gap_ev": 4.307, "bulk_modulus_gpa": 108.393, "shear_modulus_gpa": 41.414, "electronic_dielectric_constant": 4.458, "hse06_gap_between_levels_at_gamma_ev": 4.398, "failures": [], "structure_from_the_learned_potential": {"cubic_cell_side_angstrom": 10.825, "positions_angstrom": {"Hf": [[2.05, 9.433, 7.616], [5.99, 9.072, 5.898], [9.266, 5.578, 2.195], [6.732, 5.945, 5.232], [2.758, 2.013, 2.439], [1.33, 4.478, 3.513], [5.181, 1.544, 7.207], [2.093, 4.882, 0.372], [4.683, 3.893, 9.367], [3.614, 4.307, 5.635], [7.343, 6.594, 10.384], [2.914, 1.224, 9.674], [5.993, 0.819, 3.544], [7.957, 3.49, 7.699], [9.328, 8.15, 7.184], [8.834, 0.344, 6.062]], "La": [[1.244, 1.877, 6.436], [9.715, 1.582, 2.563], [7.084, 1.675, 0.253], [9.833, 8.884, 0.323], [0.447, 9.144, 3.854], [1.391, 6.148, 7.961], [5.698, 4.362, 2.326], [7.688, 8.572, 3.116]], "O": [[0.529, 4.722, 9.81], [7.66, 7.727, 5.616], [9.968, 3.288, 6.955], [5.13, 9.742, 4.054], [5.408, 4.376, 4.848], [10.125, 1.264, 4.878], [3.512, 3.058, 7.175], [9.496, 6.313, 0.136], [5.955, 3.553, 7.753], [5.786, 3.479, 0.138], [4.748, 1.989, 2.491], [10.063, 6.301, 6.739], [10.065, 4.583, 3.95], [9.821, 9.352, 5.654], [8.068, 4.73, 6.122], [3.243, 5.446, 9.414], [9.72, 7.439, 2.741], [1.052, 1.972, 9.043], [3.957, 8.922, 1.49], [2.813, 8.455, 3.869], [2.465, 0.23, 3.37], [7.594, 5.819, 3.536], [8.862, 2.627, 9.402], [1.666, 7.746, 6.202], [5.578, 8.132, 9.996], [3.005, 7.959, 8.641], [7.445, 5.364, 1.107], [9.401, 3.645, 1.024], [6.871, 10.41, 10.057], [1.83, 10.084, 9.717], [7.506, 8.221, 0.87], [0.596, 5.317, 1.833], [5.159, 6.634, 2.288], [2.187, 0.864, 0.847], [8.268, 5.065, 9.058], [2.978, 0.516, 7.749], [9.744, 0.446, 10.777], [3.826, 9.082, 6.237], [5.605, 10.387, 7.552], [9.461, 10.065, 2.518], [7.34, 10.554, 4.774], [10.121, 0.489, 7.687], [4.612, 1.036, 5.257], [8.237, 8.01, 9.042], [2.721, 6.668, 0.947], [5.797, 7.763, 7.563], [3.037, 3.141, 10.445], [4.265, 10.612, 10.615], [5.722, 5.7, 9.454], [0.854, 2.685, 2.67], [7.869, 9.661, 7.258], [4.869, 1.776, 9.189], [0.203, 8.477, 8.218], [7.36, 1.661, 6.852], [6.364, 10.556, 1.845], [1.083, 9.053, 1.44], [1.164, 4.578, 5.789], [3.649, 6.0, 6.818], [1.715, 10.422, 5.745], [7.383, 2.098, 2.738], [2.972, 4.115, 2.065], [2.65, 2.991, 4.426], [5.206, 7.303, 5.016], [2.883, 5.89, 4.115]], "Ti": [[4.558, 7.006, 8.714], [3.261, 7.37, 5.399], [10.038, 4.716, 5.829], [5.485, 9.539, 0.525], [2.439, 9.847, 0.624], [3.414, 10.311, 4.726], [6.701, 9.27, 8.691], [10.223, 1.325, 9.281], [9.601, 4.523, 10.28], [3.571, 7.281, 2.39]]}}, "structure_relaxed_by_dft": {"cubic_cell_side_angstrom": 10.818, "positions_angstrom": {"Hf": [[2.04, 9.439, 7.609], [5.985, 9.076, 5.903], [9.271, 5.579, 2.194], [6.725, 5.934, 5.228], [2.744, 1.999, 2.446], [1.332, 4.475, 3.505], [5.2, 1.547, 7.197], [2.087, 4.871, 0.358], [4.672, 3.896, 9.337], [3.596, 4.3, 5.638], [7.316, 6.587, 10.379], [2.939, 1.213, 9.676], [6.013, 0.828, 3.55], [7.959, 3.482, 7.68], [9.306, 8.125, 7.188], [8.84, 0.326, 6.062]], "La": [[1.238, 1.881, 6.459], [9.697, 1.599, 2.542], [7.019, 1.662, 0.215], [9.83, 8.883, 0.364], [0.468, 9.22, 3.871], [1.391, 6.159, 7.939], [5.699, 4.329, 2.338], [7.712, 8.564, 3.147]], "O": [[0.527, 4.735, 9.784], [7.65, 7.706, 5.65], [9.958, 3.265, 6.938], [5.12, 9.742, 4.043], [5.392, 4.384, 4.843], [10.129, 1.223, 4.848], [3.518, 3.064, 7.193], [9.475, 6.321, 0.131], [5.957, 3.553, 7.737], [5.762, 3.488, 0.133], [4.736, 1.975, 2.515], [10.06, 6.288, 6.74], [10.065, 4.596, 3.944], [9.8, 9.328, 5.649], [8.07, 4.723, 6.102], [3.24, 5.455, 9.408], [9.727, 7.452, 2.695], [1.054, 1.945, 9.046], [3.978, 8.902, 1.482], [2.826, 8.45, 3.859], [2.43, 0.225, 3.384], [7.6, 5.848, 3.531], [8.837, 2.609, 9.381], [1.673, 7.767, 6.186], [5.555, 8.114, 9.992], [2.996, 7.954, 8.617], [7.446, 5.354, 1.101], [9.409, 3.652, 1.015], [6.882, 10.381, 10.059], [1.871, 10.059, 9.715], [7.432, 8.224, 0.884], [0.597, 5.31, 1.822], [5.129, 6.593, 2.293], [2.204, 0.861, 0.843], [8.251, 5.058, 9.039], [2.991, 0.514, 7.752], [9.73, 0.458, 10.792], [3.822, 9.096, 6.223], [5.604, 10.384, 7.556], [9.457, 10.072, 2.515], [7.327, 10.531, 4.788], [10.116, 0.483, 7.682], [4.628, 1.037, 5.26], [8.212, 7.979, 9.029], [2.703, 6.668, 0.924], [5.772, 7.776, 7.565], [3.026, 3.137, 10.411], [4.307, 10.626, 10.644], [5.721, 5.69, 9.428], [0.845, 2.684, 2.65], [7.861, 9.654, 7.259], [4.896, 1.773, 9.183], [0.198, 8.465, 8.216], [7.36, 1.653, 6.832], [6.38, 10.553, 1.869], [1.105, 9.064, 1.451], [1.168, 4.568, 5.794], [3.638, 5.998, 6.799], [1.711, 10.429, 5.752], [7.37, 2.136, 2.749], [2.964, 4.095, 2.053], [2.636, 2.984, 4.424], [5.21, 7.313, 5.017], [2.862, 5.88, 4.122]], "Ti": [[4.543, 7.007, 8.724], [3.269, 7.366, 5.388], [10.04, 4.708, 5.82], [5.525, 9.512, 0.55], [2.47, 9.84, 0.627], [3.431, 10.309, 4.721], [6.687, 9.253, 8.679], [10.211, 1.322, 9.286], [9.588, 4.543, 10.265], [3.55, 7.27, 2.375]]}}, "run_times": ["melt and quench on the learned potential PET-MAD-S 1.6 (with VASP's single points, to correct its pressure), 6 runs (98 to 103 atoms): 8,636 to 11,924 s each on 4 vCPUs (AMD EPYC).", "r²SCAN+rVV10 relaxation in VASP, 6 runs (98 to 103 atoms): 312 to 4,009 s each on 16 vCPUs (AMD EPYC, Intel Xeon).", "r²SCAN response to a field in VASP, 4 runs (98 to 101 atoms): 1,166 to 2,893 s each on 16 vCPUs (AMD EPYC, Intel Xeon).", "r²SCAN+rVV10 force constants in VASP, 4 runs (98 to 101 atoms): 1,173 to 1,312 s each on 16 vCPUs (AMD EPYC, Intel Xeon).", "r²SCAN+rVV10 elastic constants in VASP, 6 runs (98 to 103 atoms): 1,326 to 4,467 s each on 16 vCPUs (AMD EPYC, Intel Xeon).", "HSE06 levels in VASP, 4 runs (98 to 101 atoms): 248 to 572 s each on 16 vCPUs (AMD EPYC, Intel Xeon).", "r²SCAN optical spectrum in VASP, 4 runs (98 to 101 atoms): 967 to 1,443 s each on 16 vCPUs (AMD EPYC, Intel Xeon)."]}